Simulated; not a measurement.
{"material": "Hf0.5Zr0.5O2 with V on 6.25% of the cation sites and N on 3.12% of the anion sites, stress-free", "series": ["Hf0.5Zr0.5O2 with 2 X on cation sites and 2 N on anion sites, in a cell of 32 formula units, stress-free: the element X changes", "Hf0.5Zr0.5O2 with n V on cation sites and n N on anion sites, in a cell of 32 formula units, stress-free: the number n changes", "Fluorite oxides with 2 V on cation sites and 2 N on anion sites, in a cell of 32 formula units, stress-free: the host changes"], "method": "Plane-wave PAW DFT in our DFT code, with static nuclei, in a neutral periodic cell of 32 formula units, Hf15Zr15V2O62N2. Structures were searched with the learned potential PET-MAD, which also proposed the steps, and relaxed on r²SCAN+rVV10's forces at the k-point (¼, ¼, ¼). Values in r²SCAN, PBEsol and LDA are each relaxed again in that functional, on its own lattice, and HSE06's are single points on the r²SCAN+rVV10 structures. Energies, gaps and charges are taken on four k-points that include Γ, after a search for lower electronic states, which also tries spin in the main method, and in the others if the gap is narrow. A gap is between the last filled and the first empty level there, a defect's included. The smooth cutoff is centred at 570 eV, or 510 eV in HSE06. The cell's edges are free and its angles held, but for the monoclinic phase's own. The polar phase's long axis is a, its polar and spacer layers alternate along b, and its polar axis is c. Space groups are those of the pure oxides. Each phase was tested for a plateau by relaxing its atoms further, towards 0.001 eV/Å, and then its cell if they moved, and any fall of over 0.5 meV per formula unit was kept. The cations are in one fixed quasi-random arrangement. Coordinations are Hoppe's effective ones, with their weighted bond lengths. PET-MAD tried each compensating vacancy or guest anion on each site in turn, separately in each stress-free phase. The search for the tetragonal phase leans against forms in which Hf and Zr lose their eighth bond, and of two searches for a sevenfold phase, one that keeps it whole is preferred to one that half collapses. Two cells' levels are lined up by the mean electrostatic potential at their O atoms. There is no vibrational, surface or interface energy.", "known_errors": ["The checks against measurements give mean differences, for r²SCAN+rVV10 unless another method is named. Our marks were set beforehand. A value's is in brackets, and changes between compositions or stresses have to be within 50% of their size, with 80% going the right way.", "The polar phase's lattice constants, against measured ones of HfO2 with Ce, Y or Zr and of ZrO2: 0.6% off on 16 values (mark 1%). This met our marks.", "The HSE06 gap, against a film of Hf0.5Zr0.5O2: 6% too high on 1 value (mark 10%). This met our marks.", "The tetragonal phase's energy over the monoclinic's at 0 K, against the heats of that change in hot HfO2 and ZrO2: 28% too high on 2 values (mark 30%); the change is 98% off. This missed our marks.", "Whether the dopants with which one lab found a high remanent polarisation (Y, La, Sr, Ba, Nd, Sm and Er) favour polar over monoclinic HfO2, at 6.25%, more than those with a low one (Al, Ga, In, Mg, Co and Ni): 42 of 42 pairs go the right way. This met our marks. The order within either group wasn't tested.", "Which way HfO2's phases move with more Y, Sr, Ba, Mg or Ce, against experiment: 5 of 6 go the right way. This met our marks. The wrong one is Mg's.", "Other dopants weren't checked, nor the effects of vacancies or strain.", "VASP's r²SCAN+rVV10 differs by 6% on 23 energies (of 36 meV per formula unit on average).", "In undoped crystals, on 33 energies (of 47 meV per formula unit on average), the differences from the RPA are 6% for r²SCAN+rVV10, 33% for r²SCAN, 13% for PBEsol, 35% for LDA and 50% for HSE06.", "A doped cell's stress-free phases are searched twice, the second time harder. So a lower form may remain.", "Another quasi-random arrangement of the dopants changed 84 energies between phases by 24% on average, and 28 meV per formula unit at most."], "doubts": ["Some of these results are doubtful; see the notes after them."], "energy_over_the_polar_phase_meV_per_formula_unit": {"monoclinic (P2₁/c)": {"r²SCAN+rVV10": -41.8, "r²SCAN": -56.7, "PBEsol": -60.3, "LDA": -49.0, "HSE06": -68.0, "methods_agree_on_the_sign": "yes"}, "antipolar orthorhombic (Pbca)": {"r²SCAN+rVV10": -7.4, "r²SCAN": -0.4, "PBEsol": -6.2, "LDA": -11.0, "HSE06": 4.5, "methods_agree_on_the_sign": "no"}, "tetragonal (P4₂/nmc)": {"r²SCAN+rVV10": 23.7, "r²SCAN": 24.2, "PBEsol": 21.7, "LDA": 16.3, "HSE06": 25.6, "methods_agree_on_the_sign": "yes"}, "non-polar orthorhombic (Pbcn)": {"r²SCAN+rVV10": 60.6, "r²SCAN": 24.9, "PBEsol": 59.5, "HSE06": 5.1, "methods_agree_on_the_sign": "yes among these, but there is no value in LDA"}}, "lowest_of_these": {"r²SCAN+rVV10": "monoclinic", "r²SCAN": "monoclinic", "PBEsol": "monoclinic", "LDA": "monoclinic", "HSE06": "monoclinic"}, "r²SCAN+rVV10_over_the_polar_phase_in_two_other_quasi_random_arrangements_searched_once_meV_per_formula_unit": [{"monoclinic": -38.1, "antipolar": -4.8, "tetragonal": 37.0, "Pbcn": 58.1}, {"monoclinic": -35.0, "antipolar": -5.6, "tetragonal": 18.7, "Pbcn": 61.1}], "changes": {"from": "Hf0.5Zr0.5O2, stress-free", "the monoclinic (P2₁/c) phase's energy over the polar phase's, in meV per formula unit": {"r²SCAN+rVV10": -2.9, "r²SCAN": -1.0, "PBEsol": -3.9, "LDA": -4.8, "HSE06": -2.4, "methods_agree_on_the_sign": "too close to tell"}, "the antipolar orthorhombic (Pbca) phase's energy over the polar phase's, in meV per formula unit": {"r²SCAN+rVV10": 9.4, "r²SCAN": 12.6, "PBEsol": 7.8, "LDA": 4.9, "HSE06": 15.0, "methods_agree_on_the_sign": "yes"}, "the tetragonal (P4₂/nmc) phase's energy over the polar phase's, in meV per formula unit": {"r²SCAN+rVV10": -30.2, "r²SCAN": -32.2, "PBEsol": -28.8, "LDA": -22.9, "HSE06": -28.6, "methods_agree_on_the_sign": "yes"}, "the non-polar orthorhombic (Pbcn) phase's energy over the polar phase's, in meV per formula unit": {"r²SCAN+rVV10": -27.7, "r²SCAN": -21.6, "PBEsol": -26.0, "HSE06": -14.4, "methods_agree_on_the_sign": "yes among these, but there is no value in LDA"}, "the polar phase's gap, in eV": {"r²SCAN+rVV10": -2.23, "r²SCAN": -2.2, "PBEsol": -2.03, "LDA": -2.03, "HSE06": -2.0, "methods_agree_on_the_sign": "yes"}, "the polar phase's last filled and first empty levels, in eV": {"HSE06": [0.23, -1.77]}}, "phases": {"polar orthorhombic (Pca2₁)": {"search": "PET-MAD relaxed 171 starts, of which 171 kept this phase, and r²SCAN+rVV10 refined 14.", "r²SCAN+rVV10": {"a_b_c_A": [5.266, 5.02, 5.055], "volume_per_cation_site_A3": 33.41, "by_element": {"V": {"coordination": 3.8, "bond_A": 1.83, "bader_charge_e": 2.19}, "Hf": {"coordination": 6.6, "bond_A": 2.126, "bader_charge_e": 2.73}, "Zr": {"coordination": 6.6, "bond_A": 2.14, "bader_charge_e": 2.69}, "O": {"coordination": 3.3, "bond_A": 2.123, "bader_charge_e": -1.34}, "N": {"coordination": 1.0, "bond_A": 1.64, "bader_charge_e": -1.18}}, "mean_anion_shifts_from_fluorite_A": {"tetragonal_along_a": 0.38, "polar_along_c": 0.267, "antipolar_along_c": 0.277}, "rms_shift_from_the_pure_phase_A": 0.11}, "r²SCAN": {"a_b_c_A": [5.288, 5.032, 5.07]}, "PBEsol": {"a_b_c_A": [5.255, 5.016, 5.047]}, "LDA": {"a_b_c_A": [5.198, 4.975, 5.002]}, "gap_eV": {"r²SCAN+rVV10": 2.35, "r²SCAN": 2.38, "PBEsol": 2.0, "LDA": 2.02, "HSE06": 3.72}, "lowest_sites_found": [{"what": "N", "bonded_sites": ["Hf", "V", "Zr"], "nearest_dopant_A": 2.0}, {"what": "N", "bonded_sites": ["Hf", "V", "Zr"], "nearest_dopant_A": 2.0}]}, "monoclinic (P2₁/c)": {"search": "PET-MAD relaxed 171 starts, of which 171 kept this phase, and r²SCAN+rVV10 refined 14.", "r²SCAN+rVV10": {"a_b_c_A": [5.28, 5.106, 5.176], "angles_deg": [90.0, 90.0, 99.3], "volume_per_cation_site_A3": 34.43, "by_element": {"V": {"coordination": 3.1, "bond_A": 1.771, "bader_charge_e": 2.16}, "Hf": {"coordination": 6.7, "bond_A": 2.128, "bader_charge_e": 2.72}, "Zr": {"coordination": 6.7, "bond_A": 2.137, "bader_charge_e": 2.68}, "O": {"coordination": 3.4, "bond_A": 2.124, "bader_charge_e": -1.34}, "N": {"coordination": 1.0, "bond_A": 1.617, "bader_charge_e": -1.13}}}, "r²SCAN": {"a_b_c_A": [5.315, 5.131, 5.171], "angles_deg": [90.0, 90.0, 99.5]}, "PBEsol": {"a_b_c_A": [5.282, 5.109, 5.165], "angles_deg": [90.0, 90.0, 99.7]}, "LDA": {"a_b_c_A": [5.224, 5.061, 5.135], "angles_deg": [90.0, 90.0, 99.6]}, "gap_eV": {"r²SCAN+rVV10": 2.59, "r²SCAN": 2.59, "PBEsol": 2.28, "LDA": 2.29, "HSE06": 3.91}, "last_filled_and_first_empty_levels'_shifts_from_the_polar_phase_eV": {"HSE06": [-0.05, 0.14]}, "lowest_sites_found": [{"what": "N", "bonded_sites": ["Hf", "V", "Zr"], "nearest_dopant_A": 2.1}, {"what": "N", "bonded_sites": ["Hf", "V", "Zr"], "nearest_dopant_A": 2.1}]}, "antipolar orthorhombic (Pbca)": {"search": "PET-MAD relaxed 171 starts, of which 171 kept this phase, and r²SCAN+rVV10 refined 12.", "r²SCAN+rVV10": {"a_b_c_A": [5.222, 4.993, 5.055], "volume_per_cation_site_A3": 32.95, "by_element": {"V": {"coordination": 3.0, "bond_A": 1.807, "bader_charge_e": 2.16}, "Hf": {"coordination": 6.8, "bond_A": 2.133, "bader_charge_e": 2.73}, "Zr": {"coordination": 6.8, "bond_A": 2.145, "bader_charge_e": 2.69}, "O": {"coordination": 3.4, "bond_A": 2.132, "bader_charge_e": -1.34}, "N": {"coordination": 1.0, "bond_A": 1.624, "bader_charge_e": -1.14}}}, "r²SCAN": {"a_b_c_A": [5.231, 5.009, 5.071]}, "PBEsol": {"a_b_c_A": [5.215, 4.988, 5.047]}, "LDA": {"a_b_c_A": [5.176, 4.948, 5.002]}, "gap_eV": {"r²SCAN+rVV10": 2.52, "r²SCAN": 2.51, "PBEsol": 2.22, "LDA": 2.25, "HSE06": 3.84}, "last_filled_and_first_empty_levels'_shifts_from_the_polar_phase_eV": {"HSE06": [-0.15, -0.03]}, "lowest_sites_found": [{"what": "N", "bonded_sites": ["Hf", "V", "Zr"], "nearest_dopant_A": 2.0}, {"what": "N", "bonded_sites": ["Hf", "Hf", "V"], "nearest_dopant_A": 2.0}]}, "tetragonal (P4₂/nmc)": {"search": "PET-MAD relaxed 187 starts, of which 187 kept this phase, and r²SCAN+rVV10 refined 16.", "r²SCAN+rVV10": {"a_b_c_A": [5.207, 5.063, 5.055], "volume_per_cation_site_A3": 33.31, "by_element": {"V": {"coordination": 3.9, "bond_A": 1.782, "bader_charge_e": 2.22}, "Hf": {"coordination": 6.3, "bond_A": 2.122, "bader_charge_e": 2.73}, "Zr": {"coordination": 6.6, "bond_A": 2.146, "bader_charge_e": 2.69}, "O": {"coordination": 3.1, "bond_A": 2.112, "bader_charge_e": -1.34}, "N": {"coordination": 1.0, "bond_A": 1.692, "bader_charge_e": -1.33}}, "rms_shift_from_the_pure_phase_A": 0.22, "share_of_Hf_and_Zr_with_eight_bonds_of_those_that_vacancies_allow": 0.8}, "r²SCAN": {"a_b_c_A": [5.245, 5.068, 5.076]}, "PBEsol": {"a_b_c_A": [5.191, 5.058, 5.05]}, "LDA": {"a_b_c_A": [5.129, 5.017, 5.01]}, "gap_eV": {"r²SCAN+rVV10": 2.93, "r²SCAN": 2.91, "PBEsol": 2.59, "LDA": 2.58, "HSE06": 4.1}, "last_filled_and_first_empty_levels'_shifts_from_the_polar_phase_eV": {"HSE06": [0.0, 0.37]}, "lowest_sites_found": [{"what": "N", "bonded_sites": ["Hf", "Hf", "V", "Zr"], "nearest_dopant_A": 2.1}, {"what": "N", "bonded_sites": ["Hf", "Hf", "V", "Zr"], "nearest_dopant_A": 2.1}]}, "non-polar orthorhombic (Pbcn)": {"search": "PET-MAD relaxed 171 starts, of which 168 kept this phase, and r²SCAN+rVV10 refined 15.", "r²SCAN+rVV10": {"a_b_c_A": [5.657, 4.938, 5.164], "volume_per_cation_site_A3": 36.06, "by_element": {"V": {"coordination": 4.2, "bond_A": 1.832, "bader_charge_e": 2.24}, "Hf": {"coordination": 5.8, "bond_A": 2.078, "bader_charge_e": 2.73}, "Zr": {"coordination": 5.7, "bond_A": 2.095, "bader_charge_e": 2.7}, "O": {"coordination": 2.9, "bond_A": 2.075, "bader_charge_e": -1.34}, "N": {"coordination": 1.0, "bond_A": 1.664, "bader_charge_e": -1.26}}}, "r²SCAN": {"a_b_c_A": [5.719, 4.923, 5.194]}, "PBEsol": {"a_b_c_A": [5.676, 4.925, 5.162]}, "gap_eV": {"r²SCAN+rVV10": 2.68, "r²SCAN": 2.67, "PBEsol": 2.36, "HSE06": 3.98}, "last_filled_and_first_empty_levels'_shifts_from_the_polar_phase_eV": {"HSE06": [-0.16, 0.1]}, "lowest_sites_found": [{"what": "N", "bonded_sites": ["Hf", "V", "Zr"], "nearest_dopant_A": 2.0}, {"what": "N", "bonded_sites": ["Hf", "V", "Zr"], "nearest_dopant_A": 2.0}]}}, "r²SCAN+rVV10_structure_of_the_polar_phase": {"cell_A": [[10.532, 0.0, 0.0], [0.0, 10.04, 0.0], [0.0, 0.0, 10.11]], "fractional_positions": {"V": "0.0262 0.9908 0.0076; 0.2246 0.4915 0.2614", "Hf": "0.0168 0.0105 0.4999; 0.9815 0.2398 0.7528; 0.0118 0.5084 0.5009; 0.9874 0.7408 0.2537; 0.2660 0.2404 0.5020; 0.2620 0.7379 0.4925; 0.4895 0.2468 0.2543; 0.4823 0.2450 0.7493; 0.5175 0.5119 0.9963; 0.5151 0.5085 0.4982; 0.4850 0.7422 0.2489; 0.7313 0.0128 0.7485; 0.7659 0.2431 0.9969; 0.7679 0.2422 0.4979; 0.7643 0.7467 0.0034", "Zr": "0.9865 0.2381 0.2448; 0.0187 0.5114 0.0041; 0.9848 0.7440 0.7468; 0.2375 0.0128 0.2501; 0.2317 0.0063 0.7542; 0.2617 0.2440 0.9981; 0.2323 0.5096 0.7472; 0.2693 0.7385 0.0039; 0.5128 0.0110 0.0001; 0.5143 0.0091 0.4987; 0.4813 0.7428 0.7448; 0.7376 0.0092 0.2449; 0.7371 0.5073 0.2494; 0.7352 0.5112 0.7498; 0.7639 0.7454 0.4989", "O": "0.1429 0.1537 0.1340; 0.1166 0.1472 0.3806; 0.1344 0.1467 0.6307; 0.1001 0.1327 0.8846; 0.0655 0.4154 0.1886; 0.1839 0.4127 0.4255; 0.0652 0.4094 0.6759; 0.1798 0.4085 0.9240; 0.1492 0.6341 0.1366; 0.1081 0.6468 0.3829; 0.1325 0.6462 0.6268; 0.1143 0.6515 0.8810; 0.0671 0.9107 0.1715; 0.1805 0.9090 0.4241; 0.0659 0.9110 0.6760; 0.1856 0.9159 0.9412; 0.3889 0.1219 0.1267; 0.3665 0.1085 0.3755; 0.3829 0.1079 0.6254; 0.3591 0.1131 0.8746; 0.4346 0.3380 0.4355; 0.3153 0.3426 0.6775; 0.4309 0.3452 0.9292; 0.4029 0.6254 0.1110; 0.3542 0.6016 0.3598; 0.3811 0.6066 0.6152; 0.3654 0.6063 0.8691; 0.3209 0.8492 0.1776; 0.4305 0.8377 0.4292; 0.3120 0.8405 0.6751; 0.4295 0.8482 0.9200; 0.6389 0.1469 0.1243; 0.6172 0.1466 0.3735; 0.6333 0.1489 0.6239; 0.6068 0.1453 0.8746; 0.5663 0.4114 0.1769; 0.6813 0.4091 0.4277; 0.5646 0.4140 0.6801; 0.6844 0.4120 0.9276; 0.6432 0.6436 0.1248; 0.6121 0.6437 0.3738; 0.6332 0.6450 0.6230; 0.6147 0.6499 0.8750; 0.5679 0.9101 0.1768; 0.6818 0.9125 0.4279; 0.5653 0.9118 0.6771; 0.6848 0.9138 0.9298; 0.8963 0.1008 0.1097; 0.8678 0.1071 0.3689; 0.8840 0.1071 0.6195; 0.8487 0.1257 0.8604; 0.8197 0.3390 0.1762; 0.9318 0.3424 0.4263; 0.8173 0.3449 0.6738; 0.9329 0.3489 0.9275; 0.8909 0.6114 0.1261; 0.8639 0.6086 0.3754; 0.8841 0.6087 0.6246; 0.8652 0.6201 0.8771; 0.8168 0.8379 0.1850; 0.9322 0.8448 0.4281; 0.8163 0.8436 0.6813", "N": "0.3099 0.3736 0.1923; 0.9411 0.8730 0.9389"}}, "notes_on_the_results": {"doubts": ["In LDA, the Pbcn phase relaxed to a structure nearer to the tetragonal phase. It ended 0.22 Å rms from the pure tetragonal phase, with 0 atoms over 0.7 Å from its sites, and 9% of the way to the antipolar phase."]}, "run_times": ["one phase's search with PET-MAD, and its r²SCAN+rVV10 relaxations in our DFT code, 20 runs (96 atoms): 682 to 5,469 s each on 8 vCPUs (AMD EPYC, Intel Xeon).", "tighter r²SCAN+rVV10 relaxations of the phases in our DFT code, 15 runs (96 atoms): 62 to 201 s each on 8 vCPUs (AMD EPYC, Intel Xeon).", "r²SCAN+rVV10 single points in our DFT code, with a search for lower electronic states and Bader charges (96 atoms): 4,134 s on 8 vCPUs (AMD EPYC).", "the phases, bands and saddle relaxed again in r²SCAN, in our DFT code, with steps from PET-MAD (96 atoms): 3,442 s on 8 vCPUs (Intel Xeon).", "tighter r²SCAN relaxations of the phases in our DFT code (96 atoms): 951 s on 8 vCPUs (Intel Xeon).", "r²SCAN single points in our DFT code, with a search for lower electronic states (96 atoms): 1,257 s on 8 vCPUs (AMD EPYC).", "the phases, bands and saddle relaxed again in PBEsol, in our DFT code, with steps from PET-MAD (96 atoms): 2,602 s on 8 vCPUs (Intel Xeon).", "tighter PBEsol relaxations of the phases in our DFT code (96 atoms): 408 s on 8 vCPUs (Intel Xeon).", "PBEsol single points in our DFT code, with a search for lower electronic states (96 atoms): 190 s on 8 vCPUs (AMD EPYC).", "the phases, bands and saddle relaxed again in LDA, in our DFT code, with steps from PET-MAD (96 atoms): 9,307 s on 8 vCPUs (Intel Xeon).", "tighter LDA relaxations of the phases in our DFT code (96 atoms): 178 s on 8 vCPUs (AMD EPYC).", "LDA single points in our DFT code, with a search for lower electronic states (96 atoms): 350 s on 8 vCPUs (Intel Xeon).", "HSE06 single points in our DFT code, with a search for lower electronic states (96 atoms): 2,623 s on 16 vCPUs (Intel Xeon).", "r²SCAN+rVV10 single points in our DFT code, with a search for lower electronic states, 3 runs (96 atoms): 239 to 731 s each on 8 vCPUs (AMD EPYC, Intel Xeon).", "HSE06 single points in our DFT code, with a search for lower electronic states (96 atoms): 94 s on one H100."]}